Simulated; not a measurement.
{"formula": "YCoGe2", "space_group": "Immm", "property": "relaxed structure and formation energy", "method": {"name": "r²SCAN", "program": "dft", "known_error": "On alloys and other crystals with few anions or none in our tests, it missed measured formation enthalpies by 0.05 eV per atom and volumes by 1.5% on average. Its competing phases and elements may have used any of our builds. Put on one zero, their energies agreed within 0.13 meV per atom in nine of ten, but about one magnetic run in fifty ended in another state."}, "notes": ["A learned potential took the relaxation's first steps, and DFT finished it. No distortion of lower symmetry was looked for, except any that an order of spins or orbitals brings, so the crystal may be unstable against one.", "The hull is built from a list of measured and predicted phases of these elements, in the same method. Most of those were relaxed by a learned potential and then loosely by DFT, which in a few left the potential's cell as it was.", "In our tests the cohesive energies of 22 transition metals missed by 0.4 eV per atom on average, and a compound carries its elements' errors in proportion.", "The states at the Fermi level are averaged over about 0.1 eV.", "A label such as Y1 counts that element's sites, in the structure's order.", "The formation energy is relative to hcp Y (ferromagnetic in r²SCAN, unlike the real metal; the moments lower that metal by about 40 meV per Y atom), ferromagnetic fcc Co (lower in r²SCAN than its usual form) and diamond Ge.", "r²SCAN puts the magnetic metals Cr, Fe and Co too low in energy beside many of their compounds, so one that has been made can seem unstable, most of all where that element is among its competing phases. In our tests, the formation energies of CoSb, Co₂P, Zr₂Co, HfCo₂, FeGe, FeSi and Cr₃Si lay about 0.1 to 0.2 eV per atom above measured ones, but those of Pt's alloys with Cr or Fe (CrPt₃, FePt, FePt₃ and Fe₃Pt) lay about as far below."], "values": {"formation_energy_eV_per_atom": -0.604, "energy_above_hull_meV_per_atom": 16, "cohesive_energy_eV_per_atom": 4.76, "band_gap_eV": 0.0, "states_at_fermi_level_per_eV_per_atom": 0.34, "unenhanced_sommerfeld_coefficient_mJ_per_K2_per_mol_of_atoms": 0.8, "density_g_per_cm3": 7.03, "volume_Å3_per_atom": 17.32, "magnetic_order": "none", "dimensions_of_bonding": 3, "is_polar": false, "nearest_neighbours_Å": {"Co–Ge": 2.33, "Y–Ge": 2.88, "Y–Co": 3.09}, "neighbours": {"Y1": "4 Co at 3.09 Å and 10 Ge (4 at 3.16, 2 at 3.17 and 4 at 3.32 Å)", "Y2": "9 Ge at 2.88 to 3.24 Å and 6 Co (2 at 3.11 and 4 at 3.14 Å)", "Co": "5 Ge at 2.33 to 2.57 Å and 5 Y (2 at 3.09, 1 at 3.11 and 2 at 3.14 Å)", "Ge1": "2 Co at 2.35 Å (131° apart), 1 Ge at 2.61 Å and 5 Y (1 at 3.24 and 4 at 3.32 Å) [4 more Ge at 3.04 Å]", "Ge2": "2 Co at 2.40 Å, 1 Ge at 2.47 Å and 6 Y (2 at 2.88 and 4 at 3.16 Å)", "Ge3": "3 Co (2 at 2.33 and 1 at 2.57 Å), 5 Ge (1 at 2.76, 2 at 3.04 and 2 at 3.08 Å) and 4 Y (2 at 2.90, 1 at 2.92 and 1 at 3.17 Å)"}, "shortest_distances_of_other_pairs_Å": {"Co–Co": 3.82, "Y–Y": 3.83}, "lowest_mixture_of_other_formulas": [{"formula": "Y3CoGe6", "space_group": "Cmcm", "share_of_atoms": 0.5, "formation_energy_eV_per_atom": -0.683, "structure_is_from": "our own calculations"}, {"formula": "YCo2Ge2", "space_group": "I4/mmm", "share_of_atoms": 0.5, "formation_energy_eV_per_atom": -0.557, "structure_is_from": "the Materials Project"}], "energy_above_that_mixture_meV_per_atom": 16}, "structure": {"cell": {"a": 4.146, "b": 8.587, "c": 15.566}, "sites": [["Y", "4g", 0, 0.2383, 0], ["Y", "4i", 0, 0, 0.2082], ["Co", "8l", 0, 0.2484, 0.3532], ["Ge", "4i", 0, 0, 0.4163], ["Ge", "4j", 0.5, 0, 0.0794], ["Ge", "8l", 0, 0.3392, 0.196]], "relaxed_in": "r²SCAN", "before_relaxation": {"source": "a calculated one from the Open Quantum Materials Database", "space_group": "Immm", "cell": {"a": 4.161, "b": 8.655, "c": 15.685}, "sites": [["Y", "4g", 0, 0.2382, 0], ["Y", "4i", 0, 0, 0.2072], ["Co", "8l", 0, 0.2492, 0.3537], ["Ge", "4i", 0, 0, 0.4162], ["Ge", "4j", 0.5, 0, 0.0794], ["Ge", "8l", 0, 0.3392, 0.1967]]}}, "notes_on_the_results": {"notes": ["Another structure of this formula, one from the Materials Project in space group Cmcm, lies 8 meV per atom below the crystal. That structure has a formation energy of −0.612 eV per atom and 17.5 Å³ per atom, and is listed with 8 atoms in its primitive cell. On its own mesh of k-points, that structure's gap is zero in r²SCAN. The Materials Project or the COD lists a sample in that space group.", "The relaxed crystal is itself among the listed phases, one built by analogy with a form of YIrGe₂.", "No lower state came from starting with parallel or opposed spins."]}, "run_times": {"relaxation_and_ground_state": ["The learned potential PET-OMat, first guess at the structure, which DFT may not use (16 atoms): 12 s on 4 vCPUs (AMD EPYC).", "r²SCAN single point, 4 runs (16 atoms): from 18 s (135 k-points, light settings) to 46 s (160 k-points, light settings) on 4 vCPUs (Intel Xeon), summing to 2.4 min.", "r²SCAN single point, 9 runs: from 8 s (16 atoms, 135 k-points, spin-polarised, light settings) to 64 s (32 atoms, 80 k-points, spin-polarised, light settings) on 16 vCPUs, summing to 3.8 min.", "r²SCAN relaxation (16 atoms, 135 k-points, 5 steps): 10 s on 16 vCPUs (AMD EPYC).", "r²SCAN single point with band energies (16 atoms, 192 k-points, bands at 176 k-points): 66 s on 16 vCPUs (Intel Xeon).", "Together these used 92 vCPU-minutes."]}}